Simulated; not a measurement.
{"formula": "AgV3O8", "space_group": "C2/m", "property": "refractive index and optical absorption", "method": {"name": "r²SCAN by independent particles, moved to HSE06's gap, without excitons, local fields, phonons or spin–orbit coupling", "program": "dft", "known_error": "In our tests on 54 crystals with direct gaps over 1.2 eV, it missed the refractive index measured below the gap by 3% on average, while Abbe numbers were about a quarter too high, and absorption near the edge was often only half the measured."}, "notes": ["The onsets share the error of HSE06's gap. In our tests on nine compounds of Cu with an early transition metal, HSE06 was usually too wide, by 0.3 eV on average, and in two such oxides of Ag it was within 0.25.", "Coordinates of k are in the reciprocal axes of the conventional cell.", "The remaining notes are on the crystal's structure and ground state.", "r²SCAN puts Cu's and Ag's filled d levels too high, so such a compound's gap is typically 0.8 to 1.5 eV too narrow, and can close."], "caution": "Some of these results are doubtful; see the notes after them.", "structure": {"cell": {"a": 8.609, "b": 5.506, "c": 7.072, "beta": 94.82}, "sites": [["Ag", "2a", 0, 0, 0], ["V", "2c", 0, 0, 0.5], ["V", "4i", 0.3432, 0, 0.2831], ["O", "4i", 0.2067, 0, 0.4472], ["O", "4i", 0.2518, 0, 0.0724], ["O", "8j", 0.0419, 0.2363, 0.6879]], "relaxed_in": "r²SCAN", "starting_structure": "a calculated one from the Open Quantum Materials Database"}, "values": {"refractive_index_at_long_wavelengths": 2.55, "electronic_permittivity": 6.53, "refractive_index_at_589_nm": 2.26, "refractive_index_at_589_nm_by_polarisation": {"along c": 1.54, "perpendicular to the bc plane": 2.6, "along b": 2.64}, "birefringence_at_long_wavelengths": 0.404, "birefringence_at_589_nm": 1.101, "abbe_number": null, "onset_of_direct_absorption_at_1_per_μm_eV": 1.48, "onset_above_band_gap_eV": 0.24, "onset_of_direct_absorption_at_10_per_μm_eV": 1.84, "direct_absorption_at_589_nm_per_μm": 19, "efficiency_of_an_ideal_solar_cell_0.5_μm_thick_by_direct_absorption_percent": 27.1}, "ground_state": {"method": "r²SCAN", "program": "dft", "energy_above_hull_meV_per_atom": 70, "magnetic_order": "none"}, "notes_on_the_results": {"notes": ["Every transition is moved up by 0.83 eV, which makes the least direct gap 1.30 eV, as in HSE06. The band gap in HSE06 is 1.24 eV, and without phonons nothing is absorbed between the two.", "The transition across r²SCAN's least direct gap, at the zone-boundary point k = (0, 0, 0.5), is weak: its Kane energy 2|p|²/m is 0.03 eV, as a mean over polarisations. No transition at that point up to 3.0 eV higher has a mean Kane energy of 1 eV.", "Some polarisation reaches 1 per μm at 1.33 eV, and at 1.71 eV all of them do, a spread of 0.38 eV. The first polarisation lies at 17° from c and the last along a, 79° apart.", "Up to 8 eV, the mean ε₂, smoothed by 0.1 eV, has peaks of 6.5 at 1.9 eV, 6.1 at 4.0 eV and 5.8 at 5.6 eV.", "Light of 589 nm lies above the direct gap, so the index there is the real part of a complex one, which we haven't tested and which can change fast with the wavelength. The mean index doesn't rise from 656 nm to 486, where it is 3.50 and 2.55, so it has no Abbe number.", "The mean indices, the absorption, its onsets and the efficiency are from n and k averaged over the three principal polarisations, whose permittivities are the eigenvalues of the complex tensor. The electronic permittivity is the mean of those eigenvalues in the static limit, and so needn't be the mean index squared. At 589 nm the three polarisations have indices of 1.56, 2.59 and 2.64, and coefficients 4πk/λ of 50, 4.0 and 2.5 per μm. The onsets that are given for single polarisations are for linear ones, which needn't be these. Where the polarisations differ much, a real film or powder can be far from their mean, depending on its grains' size and orientation. Strong transitions at lower photon energies push at least one polarisation's ε₁ near or below zero there. Local fields and those transitions' lifetimes would move and weaken that resonance, so the values at this wavelength are only rough.", "Sunlight (AM1.5G) offers 38.2 mA/cm² above the band gap of 1.24 eV, of which a film 500 nm thick on a mirror, with no reflection at its front, absorbs 31.4 by direct transitions. With only the radiative loss of a perfect absorber with that gap, a film's efficiency would be 27.1%. That is as uncertain as the absorption near the edge.", "The shift exceeds the gap that it corrects, so the strength of the absorption near the edge is uncertain.", "The remaining notes are on the crystal's structure and ground state.", "The crystal lies 70 meV per atom above another structure of this formula, one from Alexandria in space group P2_1/m."]}, "run_times": {"this_property": ["HSE06 single point with band energies (12 atoms, 108 k-points, bands at 5 k-points): 25 s on 16 vCPUs (AMD EPYC).", "r²SCAN single point with independent-particle optics (12 atoms, 192 k-points, 105 bands, k·p interpolation between the k-points): 53 s on 4 vCPUs (AMD EPYC).", "r²SCAN single point with independent-particle optics (12 atoms, 192 k-points, 1 k-point for the optics, 30 empty bands): 18 s on 4 vCPUs (AMD EPYC).", "Together these used 11 vCPU-minutes."]}}